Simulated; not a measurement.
{"formula": "Ca2NiPt3Ge4", "space_group": "P-4m2", "property": "Bader charges", "method": {"name": "r²SCAN, with Bader's analysis of the density", "program": "our DFT code", "known_error": "In our tests on over 100 crystals, our DFT code's and VASP's mean charges of an element differed by 0.01 e in the median, and by about 0.3 e at most, in perchlorates, where our DFT code's match a calculation with all the electrons."}, "notes": ["Sites are numbered by element in the order of the structure's list, and are given only where an element's atoms differ by 0.05 e or more.", "A Bader charge is not an oxidation state: in a salt it's usually smaller, and in an alloy it also counts how the atoms share the space.", "Our own script averages the atoms' charges, and gives any maximum of the density on a bond between two like atoms of a non-metal or metalloid to those atoms.", "Electrons between the atoms, as in an electride, count as an atom's unless the density has a maximum there.", "The values leave out spin–orbit coupling."], "values": {"mean_charges_e": {"Ca": 1.45, "Ni": -0.15, "Pt": -1.23, "Ge": 0.24}, "charges_of_unlike_sites_e": {"Pt1": -1.07, "Pt2": -1.31, "Ge1": 0.39, "Ge2": 0.4, "Ge3": 0.08}, "mean_basin_volumes_Å3": {"Ca": 13.5, "Ni": 15.2, "Pt": 24.6, "Ge": 16.6}}, "structure": {"cell": {"a": 4.231, "c": 10.193}, "sites": [["Ca", "2g", 0, 0.5, 0.2468], ["Ni", "1a", 0, 0, 0], ["Pt", "1b", 0.5, 0.5, 0], ["Pt", "2g", 0, 0.5, 0.6324], ["Ge", "1c", 0.5, 0.5, 0.5], ["Ge", "1d", 0, 0, 0.5], ["Ge", "2g", 0, 0.5, 0.876]], "relaxed_in": "r²SCAN", "starting_structure": "a calculated one from the Alexandria database"}, "ground_state": {"method": "r²SCAN", "program": "our DFT code", "energy_above_hull_meV_per_atom": 19, "magnetic_order": "none"}, "run_times": {"this_property": ["Our DFT code, r²SCAN single point with Bader charges (10 atoms, 486 k-points): 48 s on 4 vCPUs (AMD EPYC)."]}}